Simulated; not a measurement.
{"formula": "RbBH4", "space_group": "F-43m", "property": "the volume at which its energy is least, and the bulk modulus", "method": {"name": "AFQMC on the volume, starting from the crystal as relaxed in r²SCAN", "program": "Our DFT code; VASP 6.6.1", "by_quantity": ["volume: AFQMC; in a supercell of 24 atoms, carried to the infinite crystal by the RPA"], "in_general": "Auxiliary-field quantum Monte Carlo (AFQMC), without a constraint, in a supercell of up to 168 electrons, carried to the infinite crystal by Hartree–Fock and the random-phase approximation (RPA). It takes three volumes, without vibrations. For twelve simple crystals its volumes lay 0.9% above the measurements in Goldzak et al. (2022) on average, and r²SCAN's 1.2%. Its bulk moduli missed by 2% (at most 8%), and r²SCAN's by 3%. Our DFT code does the random walk, with harder atomic datasets than a ground state's, at their own cutoff. VASP gives Hartree–Fock and the RPA. Our own scripts choose the supercells, extrapolate in the basis and the k-mesh, and add the parts.", "caveats": ["Our DFT code calculated the energy by auxiliary-field quantum Monte Carlo (AFQMC) at 12.56, 13.88 and 15.34 Å³ per atom, in a supercell of 24 atoms at one k-point, with a basis made from PBEsol's orbitals. VASP carried it to the infinite crystal by the random-phase approximation (RPA) on Hartree–Fock orbitals. At each volume, r²SCAN relaxed the atoms.", "The errors are judged from the walk's noise, and from our tests on other crystals against measurements and in larger supercells.", "At room temperature it is cubic, with its BH₄ ions oriented at random. This is an ordered cubic model, in which they all have the same orientation."]}, "notes": ["Our DFT code calculated the energy by auxiliary-field quantum Monte Carlo (AFQMC) at 12.56, 13.88 and 15.34 Å³ per atom, in a supercell of 24 atoms at one k-point, with a basis made from PBEsol's orbitals. VASP carried it to the infinite crystal by the random-phase approximation (RPA) on Hartree–Fock orbitals. At each volume, r²SCAN relaxed the atoms.", "The errors are judged from the walk's noise, and from our tests on other crystals against measurements and in larger supercells. The curve's shape is r²SCAN's: the volume takes only its slope from AFQMC, and the bulk modulus its curvature too."], "structure": {"cell": {"a": 6.932}, "sites": [["Rb", "4a", 0, 0, 0], ["B", "4b", 0.5, 0.5, 0.5], ["H", "16e", 0.398, 0.398, 0.398]], "relaxed_in": "r²SCAN", "starting_structure": "a calculated one from the Materials Project"}, "values": {"volume_by_AFQMC_in_Å³_per_atom": 13.37, "correction_by_AFQMC_to_the_volume_in_%": -3.7, "bulk_modulus_by_AFQMC_in_GPa": null}, "notes_on_the_results": {"notes": ["Volume by AFQMC: 13.37 ± 0.34 Å³ per atom, with the atoms at rest, which is 3.7% smaller than r²SCAN's 13.88. That makes a = 6.846 ± 0.058 Å.", "Bulk modulus by AFQMC: no value, since its error is over 15%. The three energies give 16 ± 4 GPa, which is too unsure to count as a value.", "From the smallest volume to the largest, AFQMC's energy changes by 9 meV per atom, and r²SCAN's by −1. Of AFQMC's, Hartree–Fock gives −37, the RPA's correlation 38 and the walk 8.", "Found in the same way, and set against r²SCAN's, the volume with Hartree–Fock alone is far over 5% larger, and with the RPA on Hartree–Fock orbitals it is about 1% smaller."], "on_the_method": {"uncertainty_of_the_calculation": {"volume": "0.34 Å³ per atom"}}}, "run_times": {"this_calculation": ["Our DFT code, PBEsol ground state (6 atoms, 36 k-points): 2 s on 4 vCPUs (Intel Xeon).", "Our DFT code, r²SCAN relaxation in a fixed cell, 3 runs (6 atoms, 432 k-points): from 4 s (1 step) to 7 s (4 steps) on 4 vCPUs (AMD EPYC), summing to 17 s.", "Our DFT code, free-projection AFQMC energy with its PBEsol orbitals, 3 runs (24 atoms, 1 k-point, 56 correlated electrons, 182 orbitals, statistical error of 0.2 meV per atom): 6.7 to 8.6 min each on 32 vCPUs, summing to 23 min."]}}